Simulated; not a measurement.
{"property": "formation energy and charge levels of a defect in a 2D semiconductor or insulator", "host": "monolayer PdS₂ (pentagonal)", "formula": "PdS2", "defect": "a vacancy on a site of Pd", "symbol": "v_Pd", "series": ["Atoms on a site of Pd, in monolayer PdS₂, with what is put in changing", "Monolayers with a vacancy on the site of a cation, with the host changing"], "method": "Plane-wave PAW DFT in our DFT code, on a free-standing monolayer that repeats only in its plane, with no symmetry and no vibrations. r²SCAN+rVV10 made 67 rough relaxations in a cell of 48 sites at one k-point, from different sites, remade bonds, random moves and net spins, and from the lowest neutral shapes among 120 relaxations in the learned potential PET-MAD and in another. r²SCAN+rVV10 relaxed the lowest few at each charge in the main cell of 72 sites at Γ, and HSE06, which has no dispersion here, relaxed the lowest few of those, and each charge's shape at the next. r²SCAN+rVV10 also tried HSE06's lowest. rev-vdW-DF2 relaxed only r²SCAN+rVV10's lowest, or failing that HSE06's. Each of these three functionals has its own lattice, which is held. Forces were brought under 0.025 eV/Å. The charges from −2 to +2 were tried. The screened hybrid is a single point on HSE06's structure. It is r²SCAN with a share of exact exchange that follows the sheet's calculated screening, from 7% at short range to 100% at long range. Spin–orbit coupling is only in the values that name it, which are single points with any moment along the normal. Each listed charge's lowest state in the main cell was tested by our DFT code's search for lower electronic states. A charged cell is corrected to a lone defect by our own form of the dielectric-slab correction (after Komsa and others, Phys. Rev. X 4, 031044), with r²SCAN+rVV10's static polarisabilities and the far atoms' potentials.", "lab_check_and_known_error": "This kind missed its lab check for levels, sites and ionisation energies, and passed it for the type of doping. The levels were measured by tunnelling in Mo and W dichalcogenides on substrates, while these sheets are free, and are themselves uncertain by 0.1 to 0.35 eV. With spin–orbit shifts added, HSE06's one-electron levels missed 21 measured depths by 0.30 eV on average (14% of the gap, against a mark of 10%), mostly by being shallower, and ordered 87% of clearly different pairs rightly. Its charge transition levels missed 12 by 0.29 eV (15%), the screened hybrid's by 0.27 (14%), and both ordered only 55% rightly. HSE06 had the measured type of doping in 24 of 26 cases, and the site, shape or spin in 10 of 14, some of them measured on thicker crystals, and two hosts' ionisation energies missed by 3% on average. Before doubtful measurements were set aside those were 25 of 29, 10 of 15 and, for three hosts, 6%. No formation energy was checked against a measurement. In r²SCAN+rVV10, and mostly in Mo and W dichalcogenides, a cell about twice as large moved formation energies and levels by 0.02 eV on average (under 1% of the mean energy or gap), though a shallow carrier's can move by 0.2. In that functional VASP repeated 49 formation energies to 0.02 eV on average (0.7% of their mean size), and 99 levels to under 0.01 eV (0.3% of the gap). In 59 cases from across this kind, a search with three times the starts found an HSE06 state that was over 0.1 eV lower (4% of a typical gap) at 10 of 195 charges, by up to 0.85 eV, though at none in a Mo or W dichalcogenide.", "definitions": "A defect counts as named while its guests stay near their sites and no other atom leaves its own by most of a bond. Other defects of the same atoms, such as swaps, weren't searched in full. Charge transition levels are thermodynamic, between the lowest shapes and spins found at each charge, and include the weakly screened energy of charging a sheet in vacuum. Of the band gaps, only the screened hybrid's and G₀W₀'s have that energy too, so a level just beyond another method's edge (a negative depth) can be inside a free sheet's gap. The screened hybrid's depths can be a few tenths of an eV too large, as its gap is mostly wider than G₀W₀'s and lacks spin–orbit coupling. A substrate or a dielectric would narrow the gap, and make donors and acceptors shallower. A carrier spreads over the cell if its mean weight on the outer half of the atoms is over 60% of that on all. A charge that is only such a carrier isn't counted, and a method that doesn't hold a charge has no value for its levels. A defect that is positive at mid-gap acts as a donor, and one that is negative as an acceptor, while a neutral one may still be a deep trap. There two charges are given where a level lies within 0.1 eV, and a neutral defect's spread carrier counts as given up. The screening length is 2π times the in-plane polarisability. One-electron levels are Kohn–Sham eigenvalues above that method's valence band, aligned by the far atoms with no charge correction. They're among the ten bands on either side of the last filled one, less those that spread over the cell. Without spin or spin–orbit coupling each holds two electrons. HSE06's solid reservoirs have r²SCAN+rVV10's cells, which are scaled to its own minimum unless they hold layers, chains or molecules. In a limit that is rich in one of the host's elements, the monolayer sets the other's, and no further compound is considered. A method in which the monolayer is unstable against its elements has no such limits. Heights count from the bent sheet, and nearest atoms are in Å from the defect's middle, with z along the normal. Moments are Hirshfeld's. A small v is a vacancy.", "notes": ["HSE06 suits metals poorly, so its formation energies that rest on metallic Pd are less sure, though the levels don't rest on that. In HSE06, r²SCAN+rVV10 and rev-vdW-DF2 that metal has a cohesion of about 3.0, 4.4 and 4.0 eV an atom.", "v_Pd(+1) is counted, in r²SCAN+rVV10 and the runs that start from it, with a net spin of 3 μB.", "v_Pd(+1) has another spin within 0.05 eV in HSE06, so its spin is undecided.", "v_Pd(+1) has opposed moments in HSE06, which favours them, so it may be a broken-symmetry stand-in for the true spin state. Its largest moment is 0.5 μB there, and 0.3 in r²SCAN+rVV10.", "v_Pd(0) has another spin within 0.05 eV in HSE06, so its spin is undecided.", "v_Pd(0) has opposed moments in HSE06, which favours them, so it may be a broken-symmetry stand-in for the true spin state. Its largest moment is 0.4 μB there, and 0.3 in r²SCAN+rVV10.", "In HSE06 the level to the charge +2 lies well inside the valence band, and isn't listed.", "In the screened hybrid the charge -2 is stable over less than 0.15 eV, which is within the method's error."], "host_values": {"lattice_constants_Å": {"HSE06": [5.427, 5.524], "r²SCAN+rVV10": [5.407, 5.526], "rev-vdW-DF2": [5.435, 5.551]}, "bonds_in_HSE06_Å": {"S–S": [2.08], "Pd–S": [2.31, 2.32]}, "band_gap_eV": {"HSE06": 2.19, "screened hybrid": 2.76, "r²SCAN+rVV10": 1.44, "rev-vdW-DF2": 1.3, "r²SCAN+rVV10 with spin–orbit coupling": 1.41, "G₀W₀ from r²SCAN, on HSE06's structure": 2.49}, "valence_band_from_the_vacuum_eV": {"HSE06": -6.2, "screened hybrid": -6.53, "r²SCAN+rVV10": -5.75, "rev-vdW-DF2": -5.78, "r²SCAN+rVV10 with spin–orbit coupling": -5.75}, "static_screening_length_in_r²SCAN+rVV10_Å": 24.8, "formation_energy_eV_per_formula_unit": {"HSE06": -1.29, "r²SCAN+rVV10": -0.65, "rev-vdW-DF2": -0.58}}, "formation_energy_when_neutral_eV": {"from fcc Pd": {"HSE06": 3.37, "r²SCAN+rVV10": 2.57, "rev-vdW-DF2": 2.32}, "S-rich": {"HSE06": 2.08, "r²SCAN+rVV10": 1.92, "rev-vdW-DF2": 1.74}, "Pd-rich": {"HSE06": 3.37, "r²SCAN+rVV10": 2.57, "rev-vdW-DF2": 2.32}}, "charge_with_the_Fermi_level_at_mid_gap": {"HSE06": "0", "screened hybrid": "0", "r²SCAN+rVV10": "0", "rev-vdW-DF2": "0"}, "charges_stable_within_the_gap": {"HSE06": [0, -1], "screened hybrid": [1, 0, -1, -2]}, "charge_transition_levels": [{"transition": "(+1/0)", "caution": "Some of these results are doubtful; see the notes after them.", "from_the_vacuum_eV": {"HSE06": -6.25, "screened hybrid": -6.23, "r²SCAN+rVV10": -6.08, "rev-vdW-DF2": -6.17, "r²SCAN+rVV10 with spin–orbit coupling": -6.08}, "above_the_valence_band_eV": {"HSE06": -0.05, "screened hybrid": 0.3, "r²SCAN+rVV10": -0.32, "rev-vdW-DF2": -0.39, "r²SCAN+rVV10 with spin–orbit coupling": -0.33}, "below_the_conduction_band_eV": {"HSE06": 2.24, "screened hybrid": 2.46, "r²SCAN+rVV10": 1.76, "rev-vdW-DF2": 1.69, "r²SCAN+rVV10 with spin–orbit coupling": 1.74}, "notes_on_the_results": {"caution": ["At the charge +1, r²SCAN+rVV10 has another shape or spin than HSE06, and rev-vdW-DF2 starts from that."]}}, {"transition": "(0/-1)", "from_the_vacuum_eV": {"HSE06": -4.98, "screened hybrid": -5.0, "r²SCAN+rVV10": -4.92, "rev-vdW-DF2": -4.99, "r²SCAN+rVV10 with spin–orbit coupling": -4.92}, "above_the_valence_band_eV": {"HSE06": 1.23, "screened hybrid": 1.53, "r²SCAN+rVV10": 0.83, "rev-vdW-DF2": 0.79, "r²SCAN+rVV10 with spin–orbit coupling": 0.83}, "below_the_conduction_band_eV": {"HSE06": 0.96, "screened hybrid": 1.23, "r²SCAN+rVV10": 0.6, "rev-vdW-DF2": 0.51, "r²SCAN+rVV10 with spin–orbit coupling": 0.59}}, {"transition": "(-1/-2)", "from_the_vacuum_eV": {"HSE06": -3.78, "screened hybrid": -3.8, "r²SCAN+rVV10": -3.69, "rev-vdW-DF2": -3.77, "r²SCAN+rVV10 with spin–orbit coupling": -3.69}, "above_the_valence_band_eV": {"HSE06": 2.42, "screened hybrid": 2.73, "r²SCAN+rVV10": 2.06, "rev-vdW-DF2": 2.01, "r²SCAN+rVV10 with spin–orbit coupling": 2.06}, "below_the_conduction_band_eV": {"HSE06": -0.24, "screened hybrid": 0.03, "r²SCAN+rVV10": -0.62, "rev-vdW-DF2": -0.72, "r²SCAN+rVV10 with spin–orbit coupling": -0.64}}], "agreement_of_the_methods": "HSE06, r²SCAN+rVV10 and rev-vdW-DF2 agree on the sign of the formation energy from the elements, and span 1.05 eV, or 31% of the largest. HSE06, screened hybrid, r²SCAN+rVV10 and rev-vdW-DF2 agree on its charge at mid-gap. From the vacuum, the 4 functionals' (+1/0) levels span 0.17 eV, or 8% of HSE06's gap. From the vacuum, the 4 functionals' (0/-1) levels span 0.08 eV, or 4% of HSE06's gap. From the vacuum, the 4 functionals' (-1/-2) levels span 0.11 eV, or 5% of HSE06's gap.", "states": [{"charge": 1, "method": "HSE06", "net_spin_μB": 1, "structure": "A site of Pd is empty, and around it S–S is 3.15, 3.22 and 3.28 (×2) Å, against 3.18 and 3.37 Å in the perfect sheet.", "largest_moments_μB": ["S 0.46", "S 0.45", "S -0.39", "S 0.26", "S 0.25", "S -0.17", "S -0.13"], "one_electron_levels_in_the_gap_eV": {"HSE06": ["0.23: up, filled, 77% on S, 23% on Pd", "0.89: up, empty, 81% on S, 19% on Pd", "2.06: up, empty, 54% on S, 46% on Pd", "0.01: down, filled, 74% on S, 26% on Pd", "0.59: down, empty, 78% on S, 22% on Pd", "0.84: down, empty, 80% on S, 20% on Pd", "2.11: down, empty, 54% on S, 46% on Pd"], "r²SCAN+rVV10 with spin–orbit coupling": ["0.09: filled", "0.14: empty", "0.22: empty", "0.40: empty"]}, "charge_correction_eV": 0.69, "nearest_atoms": ["S -2.06 -0.66 0.50", "S -0.57 2.11 0.56", "S 2.13 0.66 -0.61", "S 0.51 -2.20 -0.70", "S 3.27 -0.63 0.40", "S -3.25 0.61 -0.54", "S 0.57 3.40 -0.45", "S -0.56 -3.40 0.56"], "next_states_found": [{"higher_by_eV": {"HSE06": 0.01}, "net_spin_μB": 3, "structure": "A site of Pd is empty, and around it S–S is 3.16, 3.24 and 3.29 (×2) Å, against 3.18 and 3.37 Å in the perfect sheet."}]}, {"charge": 0, "method": "HSE06", "net_spin_μB": 0, "structure": "A site of Pd is empty, and around it S–S is 3.18 (×2) and 3.23 (×2) Å, against 3.18 and 3.37 Å in the perfect sheet.", "largest_moments_μB": ["S 0.42", "S -0.42", "S -0.14", "S 0.14", "S -0.14", "S 0.14", "Pd -0.06"], "one_electron_levels_in_the_gap_eV": {"HSE06": ["0.08: up, filled, 77% on S, 22% on Pd", "0.24: up, filled, 78% on S, 22% on Pd", "1.00: up, empty, 81% on S, 19% on Pd", "0.08: down, filled, 78% on S, 23% on Pd", "0.24: down, filled, 78% on S, 22% on Pd", "1.00: down, empty, 81% on S, 19% on Pd"], "r²SCAN+rVV10 with spin–orbit coupling": ["0.01 (×2): filled", "0.11 (×2): filled", "0.40 (×2): empty"]}, "nearest_atoms": ["S -2.06 -0.67 0.57", "S 2.06 0.67 -0.57", "S 0.50 -2.16 -0.60", "S -0.50 2.16 0.60", "S 3.21 -0.58 0.52", "S -3.21 0.58 -0.52", "S 0.56 3.41 -0.63", "S -0.56 -3.41 0.63"], "next_states_found": [{"higher_by_eV": {"HSE06": 0.01}, "net_spin_μB": 2, "structure": "A site of Pd is empty, and around it S–S is 3.21 (×2) and 3.27 (×2) Å, against 3.18 and 3.37 Å in the perfect sheet."}]}, {"charge": -1, "method": "HSE06", "net_spin_μB": 1, "structure": "A site of Pd is empty, and around it S–S is 3.10 (×2) and 3.26 (×2) Å, against 3.18 and 3.37 Å in the perfect sheet.", "largest_moments_μB": ["S 0.20", "S 0.19", "S 0.16", "S 0.16"], "one_electron_levels_in_the_gap_eV": {"HSE06": ["0.17 (×2): up, filled, 74% on S, 26% on Pd", "0.23: up, filled, 76% on S, 24% on Pd", "0.45: up, filled, 83% on S, 18% on Pd", "0.35: down, filled, 76% on S, 24% on Pd", "0.50: down, filled, 79% on S, 21% on Pd", "0.61: down, filled, 80% on S, 20% on Pd", "1.19: down, empty, 82% on S, 18% on Pd"], "r²SCAN+rVV10 with spin–orbit coupling": ["0.14 (×2): filled", "0.19: filled", "0.24: filled", "0.29: filled", "0.37 (×2): filled", "0.67: empty"]}, "charge_correction_eV": 0.72, "nearest_atoms": ["S 0.57 -2.07 -0.49", "S -0.57 2.07 0.51", "S 2.12 0.61 -0.61", "S -2.13 -0.61 0.63", "S -3.26 0.57 -0.61", "S 3.26 -0.57 0.62", "S 0.55 3.36 -0.63", "S -0.55 -3.36 0.64"], "next_states_found": [{"higher_by_eV": {"HSE06": 0.17}, "net_spin_μB": 1, "structure": "One S lies 1.27 Å inwards and 0.27 Å sideways from a site of S, with 1 S at 2.05 Å and 1 Pd at 2.31 Å. A site of Pd is empty, and around it S–S is 3.16 and 3.41 Å, against 3.18 and 3.37 Å in the perfect sheet. Those two sites are 2.32 Å apart. The sheet bends by 0.3 Å across the cell."}]}, {"charge": -2, "method": "HSE06", "net_spin_μB": 0, "structure": "A site of Pd is empty, and around it S–S is 3.32 (×2) and 3.54 (×2) Å, against 3.18 and 3.37 Å in the perfect sheet. The sheet bends by 0.3 Å across the cell.", "one_electron_levels_in_the_gap_eV": {"HSE06": ["0.01: filled, 70% on S, 30% on Pd", "0.57 (×2): filled, 78% on S, 22% on Pd", "0.69: filled, 80% on S, 20% on Pd", "0.82: filled, 83% on S, 18% on Pd"], "r²SCAN+rVV10 with spin–orbit coupling": ["0.43 (×4): filled", "0.55 (×2): filled", "0.64 (×2): filled"]}, "charge_correction_eV": 2.89, "nearest_atoms": ["S -0.52 2.10 0.54", "S 0.52 -2.10 -0.54", "S -2.29 -0.66 1.09", "S 2.29 0.66 -1.09", "S 3.25 -0.51 0.29", "S -3.25 0.51 -0.29", "S 0.51 3.36 -0.72", "S -0.51 -3.36 0.72"]}], "lowest_neutral_shapes_of_the_search": [{"method": "r²SCAN+rVV10, roughly, in the small cell", "above_the_lowest_eV": 0.0, "net_spin_μB": 2, "structure": "A site of Pd is empty, and around it S–S is 3.21 (×2) and 3.29 (×2) Å, against 3.19 and 3.37 Å in the perfect sheet."}, {"method": "r²SCAN+rVV10, roughly, in the small cell", "above_the_lowest_eV": 0.11, "net_spin_μB": 0, "structure": "One S lies 1.32 Å inwards and 0.25 Å sideways from a site of S, with 1 S at 2.05 Å and 1 Pd at 2.28 Å. A site of Pd is empty, and around it S–S is 3.10 and 3.22 Å, against 3.19 and 3.37 Å in the perfect sheet. Those two sites are 2.31 Å apart. The sheet bends by 0.3 Å across the cell."}, {"method": "r²SCAN+rVV10, roughly, in the small cell", "above_the_lowest_eV": 0.91, "net_spin_μB": 0, "structure": "One S lies 1.38 Å inwards and 0.15 Å sideways from a site of S, with 1 S at 2.03 Å and 1 Pd at 2.30 Å. One S lies 0.55 Å from the sheet's middle plane, bridging two atoms, with 2 S at 2.12 Å. A site of Pd is empty, and around it S–S is 3.41 Å, against 3.37 Å in the perfect sheet. A site of S is empty, and around it Pd–S is 4.00 Å, against 3.48 Å in the perfect sheet. The sheet bends by 0.5 Å across the cell."}], "run_times": ["r²SCAN+rVV10 single point in our DFT code (48 atoms): 17 s on 4 vCPUs (AMD EPYC).", "r²SCAN+rVV10 rough relaxations of the search, up to eight in turn, in our DFT code, 15 runs (47 atoms): 35 to 1,270 s each on 4 vCPUs (AMD EPYC, Intel Xeon).", "relaxations with a learned potential, and not DFT (47 atoms): 8 s on one shared H100.", "relaxations with the learned potential PET-MAD, and not DFT (47 atoms): 96 s on 16 vCPUs (AMD EPYC).", "r²SCAN+rVV10 single point in our DFT code, 7 runs (71 to 72 atoms): 18 to 70 s each on 16 vCPUs (AMD EPYC, Intel Xeon).", "r²SCAN+rVV10 relaxation in our DFT code, 9 runs (71 atoms): 51 to 148 s each on 16 vCPUs (AMD EPYC, Intel Xeon).", "HSE06 single point in our DFT code (72 atoms): 10 s on one H200.", "HSE06 relaxation in our DFT code, 12 runs (71 atoms): 11 to 22 s each on one H200.", "HSE06 relaxation in our DFT code, 2 runs (71 atoms): 225 to 385 s each on 16 vCPUs (AMD EPYC 9755, Intel Xeon).", "HSE06 search for a lower electronic state in our DFT code (71 atoms): 272 s on 32 vCPUs (Intel Xeon).", "r²SCAN+rVV10 search for a lower electronic state in our DFT code, 6 runs (71 atoms): 83 to 1,011 s each on 16 vCPUs (AMD EPYC, Intel Xeon).", "screened hybrid single point in our DFT code (72 atoms): 20 s on one H100.", "screened hybrid single point with a search for a lower electronic state in our DFT code (71 atoms): 821 s on 32 vCPUs (AMD EPYC).", "rev-vdW-DF2 single point in our DFT code (72 atoms): 16 s on 16 vCPUs (AMD EPYC).", "rev-vdW-DF2 relaxation with a search for a lower electronic state in our DFT code, 5 runs (71 atoms): 77 to 310 s each on 16 vCPUs (AMD EPYC, Intel Xeon).", "r²SCAN+rVV10 spin–orbit single point in our DFT code (72 atoms): 13 s on one H100.", "r²SCAN+rVV10 spin–orbit single point with a search for a lower electronic state in our DFT code (71 atoms): 536 s on 32 vCPUs (Intel Xeon).", "HSE06 search for a lower electronic state in our DFT code, 4 runs (71 atoms): 20 to 30 s each on one H200.", "screened hybrid single point with a search for a lower electronic state in our DFT code, 4 runs (71 atoms): 33 to 61 s each on one H200.", "r²SCAN+rVV10 spin–orbit single point with a search for a lower electronic state in our DFT code, 3 runs (71 atoms): 15 to 18 s each on one H200.", "r²SCAN+rVV10 spin–orbit single point with a search for a lower electronic state in our DFT code (71 atoms): 21 s on one H100."]}